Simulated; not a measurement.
{"formula": "Ba5Y8Co4O21", "space_group": "I4/m", "property": "refractive index and optical absorption", "method": {"name": "r²SCAN+U by independent particles, moved to HSE06's gap, without excitons, local fields, phonons or spin–orbit coupling", "program": "dft", "known_error": "We have no test on magnets, and in our tests on 54 other crystals with direct gaps over 1.2 eV, it missed the refractive index measured below the gap by 3% on average."}, "notes": ["In a magnet one shift for all transitions is crude, and those within an ion's own shell, which colour many such crystals, are missing.", "The onsets share the error of HSE06's gap. In our tests on 44 magnetic insulators of 3d metals, HSE06 missed the measured gap, mostly an edge of absorption, by 0.7 eV on average, and was usually too wide.", "Coordinates of k are in the reciprocal axes of the conventional cell.", "The remaining notes are on the crystal's structure and ground state.", "In our tests on oxides, the gap in r²SCAN with a U missed measured ones by 0.5 eV on average, and was about as often too wide as too narrow.", "r²SCAN+U can choose the wrong magnetic order, or give one to a crystal that really has none."], "caution": "The crystal's structure or ground state is in some doubt; see the notes after the results.", "structure": {"cell": {"a": 13.747, "c": 5.714}, "sites": [["Ba", "2a", 0, 0, 0], ["Ba", "8h", 0.1386, 0.4633, 0], ["Y", "8h", 0.1668, 0.7514, 0], ["Y", "8h", 0.357, 0.5885, 0], ["Co", "8h", 0.0411, 0.2485, 0], ["O", "2b", 0, 0, 0.5], ["O", "8h", 0.0381, 0.6292, 0], ["O", "16i", 0.0478, 0.8213, 0.2494], ["O", "16i", 0.1472, 0.2584, 0.246]], "relaxed_in": "r²SCAN+U (U = 2.3 eV on Co)", "starting_structure": "a guess, made by putting other elements into another crystal's structure, and relaxing or resizing it with learned potentials"}, "values": {"refractive_index_at_long_wavelengths": 2.01, "electronic_permittivity": 4.06, "refractive_index_at_589_nm": 2.06, "refractive_index_at_589_nm_by_polarisation": {"across c": 2.07, "along c": 2.03}, "birefringence_at_long_wavelengths": 0.029, "birefringence_at_589_nm": 0.034, "abbe_number": 33, "onset_of_direct_absorption_at_1_per_μm_eV": 3.76, "onset_above_band_gap_eV": 0.25, "onset_of_direct_absorption_at_10_per_μm_eV": 5.25, "direct_absorption_at_589_nm_per_μm": 0, "efficiency_of_an_ideal_solar_cell_0.5_μm_thick_by_direct_absorption_percent": 0.4}, "ground_state": {"method": "r²SCAN+U", "program": "dft", "energy_above_hull_meV_per_atom": 0, "magnetic_order": "ferromagnetic", "kind_of_order_is_decided_in_this_method": false}, "notes_on_the_results": {"notes": ["Every transition is moved up by 0.83 eV, which makes the least direct gap 3.56 eV, as in HSE06. The band gap in HSE06 is 3.51 eV, and without phonons nothing is absorbed between the two.", "The transition across r²SCAN+U's least direct gap, at the zone-boundary point k = (1, 0, 0), is forbidden or nearly so: its Kane energy 2|p|²/m is under 0.01 eV. The first transition at that point whose mean Kane energy is 1 eV or more lies 2.20 eV higher.", "Some polarisation reaches 1 per μm at 3.74 eV, and at 4.08 eV all of them do, a spread of 0.34 eV. By axis, it is first reached at 3.74 eV across c and 4.08 eV along c.", "Up to 11 eV, the mean ε₂, smoothed by 0.1 eV, has peaks of 0.33 at 4.2 eV and 5.6 at 8.9 eV.", "The remaining notes are on the crystal's structure and ground state.", "The magnetic order is undecided, since the lowest states are too close to rank with confidence.", "The gap depends on the order: in r²SCAN+U and on the same k-points, another state, with opposed spins and no net moment, has a gap that is 0.22 eV wider."]}, "run_times": {"this_property": ["HSE06 single point with band energies (38 atoms, 24 k-points, bands at 2 k-points, spin-polarised): 61 s on 32 vCPUs (AMD EPYC).", "r²SCAN+U single point with independent-particle optics (38 atoms, 96 k-points, 48-point k-mesh for the optics, 372 bands, k·p interpolation between the k-points, spin-polarised): 3.5 min on 16 vCPUs (Intel Xeon).", "r²SCAN+U single point with independent-particle optics (38 atoms, 96 k-points, 1 k-point for the optics, 145 empty bands, spin-polarised): 2.1 min on 16 vCPUs (Intel Xeon).", "Together these used 2.0 vCPU-hours."]}}